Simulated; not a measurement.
{"formula": "Ag3NbO4", "space_group": "C2/c", "property": "refractive index and optical absorption", "method": {"name": "r²SCAN by independent particles, moved to HSE06's gap, without excitons, local fields, phonons or spin–orbit coupling", "program": "dft", "known_error": "In our tests on 54 crystals with direct gaps over 1.2 eV, it missed the refractive index measured below the gap by 3% on average, while Abbe numbers were about a quarter too high, and absorption near the edge was often only half the measured."}, "notes": ["The onsets share the error of HSE06's gap. In our tests on 25 oxides of early transition metals to which it gave 2 to 4 eV, HSE06 missed the measured gap, mostly an edge of absorption, by 0.4 eV on average, and was usually too wide.", "The remaining notes are on the crystal's structure and ground state.", "r²SCAN puts Cu's and Ag's filled d levels too high, so such a compound's gap is typically 0.8 to 1.5 eV too narrow, and can close."], "values": {"refractive_index_at_long_wavelengths": 2.25, "electronic_permittivity": 5.05, "refractive_index_at_589_nm": 2.39, "refractive_index_at_589_nm_by_polarisation": {"nearly perpendicular to the bc plane": 2.32, "along b": 2.37, "at 6° from c": 2.46}, "birefringence_at_long_wavelengths": 0.076, "birefringence_at_589_nm": 0.146, "abbe_number": null, "onset_of_direct_absorption_at_1_per_μm_eV": 2.61, "onset_above_band_gap_eV": 0.52, "onset_of_direct_absorption_at_10_per_μm_eV": 3.19, "direct_absorption_at_589_nm_per_μm": 0, "efficiency_of_an_ideal_solar_cell_0.5_μm_thick_by_direct_absorption_percent": 8.2}, "structure": {"cell": {"a": 10.09, "b": 5.09, "c": 10.668, "beta": 115.73}, "sites": [["Ag", "4a", 0, 0, 0], ["Ag", "8f", 0.2307, 0.4532, 0.0878], ["Nb", "4e", 0, 0.5197, 0.25], ["O", "8f", 0.0869, 0.309, 0.4088], ["O", "8f", 0.1386, 0.2702, 0.7286]], "relaxed_in": "r²SCAN", "starting_structure": "a calculated one from the Open Quantum Materials Database"}, "ground_state": {"method": "r²SCAN", "program": "dft", "energy_above_hull_meV_per_atom": 54, "magnetic_order": "none"}, "notes_on_the_results": {"notes": ["Every transition is moved up by 0.94 eV, which makes the least direct gap 2.56 eV, as in HSE06. The band gap in HSE06 is 2.09 eV, and without phonons nothing is absorbed between the two.", "The transition across r²SCAN's least direct gap, at Γ, is forbidden or nearly so: its Kane energy 2|p|²/m is under 0.01 eV. The first transition at that point whose mean Kane energy is 1 eV or more lies 2.62 eV higher.", "Some polarisation reaches 1 per μm at 2.60 eV, and at 2.87 eV all of them do, a spread of 0.27 eV. The first polarisation lies at 16° from a and the last nearly perpendicular to the bc plane, 37° apart.", "Up to 10 eV, the mean ε₂, smoothed by 0.1 eV, has peaks of 5.4 at 5.4 eV and 4.8 at 8.3 eV.", "The mean index rises by 0.1997 from 656 to 486 nm, for an Abbe number of 6.9, which doesn't count, since the crystal absorbs at or near those wavelengths.", "Sunlight (AM1.5G) offers 12.7 mA/cm² above the band gap of 2.09 eV, of which a film 500 nm thick on a mirror, with no reflection at its front, absorbs 5.0 by direct transitions. With only the radiative loss of a perfect absorber with that gap, a film's efficiency would be 8.2%. With so indirect a gap a real film also absorbs with a phonon's help, as silicon does, and could be far more efficient."]}, "run_times": {"this_property": ["HSE06 single point with band energies (16 atoms, 64 k-points, bands at 3 k-points): 37 s on 16 vCPUs (Intel Xeon).", "r²SCAN single point with independent-particle optics (16 atoms, 81 k-points, 156 bands, k·p interpolation between the k-points): 74 s on 4 vCPUs (AMD EPYC).", "r²SCAN single point with independent-particle optics (16 atoms, 81 k-points, 1 k-point for the optics, 34 empty bands): 25 s on 4 vCPUs (AMD EPYC).", "Together these used 16 vCPU-minutes."]}}